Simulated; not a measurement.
{"material": "amorphous Si₄₅Al₃₄Y₂₁ oxynitride with 12% N", "family": "silicate, aluminate and oxynitride glasses", "design": {"Al": 34, "Mg": 0, "Sr": 0, "La": 0, "Y": 21, "Sc": 0, "Ta": 0, "Ti": 0, "nitrogen": 12}, "nominal_atomic_percent": {"Si": 17.13, "Al": 12.94, "Y": 7.99, "O": 54.51, "N": 7.43}, "method": "A learned potential (a NEP fitted to r²SCAN) cooled 16 melts of about 400 atoms from 3728 K at 7 K/ps in LAMMPS. Anions were kept from pairing in the melts, and any percentage of N in the name is of the anions. The densities and neighbours are the potential's, at 300 K, over the 16 that stayed amorphous. The mean coordination counts the anions around a cation, which lie within 2.4 Å of Al, 2.1 Å of Si and 3 Å of Y, or 0.1 Å more for nitrogen. The neighbours are counted in the same way. The rest are means over small cells, which the potential quenched faster. r²SCAN in the DFT code relaxed the atoms without spin, in a cell whose volume the potential had set, and HSE06 was run on the result. A gap lies between a cell's highest filled and lowest empty levels at Γ, so tail and defect states count. The formation energy is from the elements' crystals and O₂ and N₂ molecules, with no correction. The quench is many orders of magnitude faster than any real melt's, and the glass has no hydrogen or pores, so a deposited film may be denser or lighter. This composition may crystallise, unmix or lose nitrogen when it is really melted.", "check_against_measurements": {"summary": "This method's density was compared with 56 measurements on bulk silicate, aluminate and oxynitride glasses, of which 23 were new after the potential's last refit. It was 4% low on average and 11% low at worst, in the only glass with Ta, and a change between two glasses was off by 3.7% (root mean square). Only one glass had Ti, and every one with nitrogen also had Mg, Sr, Sc, Y or La. The number density is the same quantity over the known mean mass, so it has the same errors. No deposited film was compared, and nor was any gap, formation energy or coordination number.", "properties": {"density": {"bar": "met", "least_change_taken_as_resolved": "8%"}, "number density": {"bar": "met", "least_change_taken_as_resolved": "8%"}}}, "density_g_per_cm3": {"mean": 3.234, "standard_error": 0.011}, "atoms_per_nm3": {"mean": 77.386, "standard_error": 0.269}, "mean_coordination": {"mean": 4.624, "standard_error": 0.006}, "formation_energy_ev_per_atom": {"mean": -2.922, "standard_error": 0.011}, "r2scan_gap_ev": {"mean": 3.834, "standard_error": 0.159}, "hse06_gap_ev": {"mean": 4.76, "standard_error": 0.175}, "each_glass_density_g_per_cm3": [3.234, 3.29, 3.158, 3.308, 3.213, 3.214, 3.248, 3.217, 3.184, 3.211, 3.201, 3.236, 3.278, 3.186, 3.277, 3.291], "neighbours": {"Al": {"O": {"number": 3.738, "distance_angstrom": 1.805}, "N": {"number": 0.503, "distance_angstrom": 1.89}}, "Si": {"O": {"number": 3.178, "distance_angstrom": 1.641}, "N": {"number": 0.832, "distance_angstrom": 1.717}}, "Y": {"O": {"number": 6.047, "distance_angstrom": 2.382}, "N": {"number": 0.518, "distance_angstrom": 2.529}}}, "small_cells": {"asked": 6, "relaxed": 6, "with_hse06": 6, "whose_relaxation_ended_early": 0, "with_crystalline_order": 0}, "run_times": ["a learned potential's quench at 7 K/ps in LAMMPS, 4 melts to a run, 4 runs (402 atoms): 2,727 to 4,651 s each on 4 vCPUs (AMD EPYC, Intel Xeon).", "a learned potential's quench of 6 small cells in LAMMPS (79 atoms): 190 s on 4 vCPUs (AMD EPYC).", "r²SCAN relaxation, 6 runs (79 to 84 atoms): 26 to 62 s each on 16 vCPUs (Intel Xeon).", "r²SCAN single point, 6 runs (79 to 84 atoms): 8 to 13 s each on 16 vCPUs (Intel Xeon).", "HSE06 single point, 6 runs (79 to 84 atoms): 17 to 40 s each on 16 vCPUs (AMD EPYC, Intel Xeon)."]}